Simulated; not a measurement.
{"formula": "ScAl2", "space_group": "P6_3/mmc", "property": "Bader charges", "method": {"name": "r²SCAN, with Bader's analysis of the density", "program": "our DFT code", "known_error": "In our tests on over 100 crystals, our DFT code's and VASP's mean charges of an element differed by 0.01 e in the median, and by about 0.3 e at most, in perchlorates, where our DFT code's match a calculation with all the electrons."}, "notes": ["Sites are numbered by element in the order of the structure's list, and are given only where an element's atoms differ by 0.05 e or more.", "A Bader charge is not an oxidation state: in a salt it's usually smaller, and in an alloy it also counts how the atoms share the space.", "Our own script averages the atoms' charges, and gives any maximum of the density on a bond between two like atoms of a non-metal or metalloid to those atoms.", "Electrons between the atoms, as in an electride, count as an atom's unless the density has a maximum there."], "structure": {"cell": {"a": 5.349, "c": 17.399}, "sites": [["Sc", "4e", 0, 0, 0.0915], ["Sc", "4f", "1/3", "2/3", 0.1554], ["Al", "4f", "1/3", "2/3", 0.6266], ["Al", "6g", 0.5, 0, 0], ["Al", "6h", 0.8383, 0.6766, 0.25]], "relaxed_in": "r²SCAN", "starting_structure": "a calculated one from the Alexandria database"}, "values": {"mean_charges_e": {"Sc": 1.36, "Al": -0.68}, "charges_of_unlike_sites_e": {"Al1": -0.61, "Al2": -0.68, "Al3": -0.72}, "mean_basin_volumes_Å3": {"Sc": 12.9, "Al": 20.5}}, "ground_state": {"method": "r²SCAN", "program": "our DFT code", "energy_above_hull_meV_per_atom": 0, "magnetic_order": "none"}, "run_times": {"this_property": ["Our DFT code, r²SCAN single point with Bader charges (24 atoms, 243 k-points): 11 s on 16 vCPUs (Intel Xeon)."]}}